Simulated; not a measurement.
{"formula": "BaSnO3", "space_group": "Pm-3m", "property": "point defect", "of": {"defect": "Mn on Sn's site"}, "method": {"name": "HSE06 supercell at one k-point, with the atoms relaxed from where r²SCAN left them after a search in PBEsol, and corrected for its size", "program": "VASP 6.6.1, with our DFT code for the band gap and the permittivities, and pydefect 0.10.1 for the correction", "known_error": "Twelve levels of V to Ni in five semiconductors, none an oxide or halide, lay 0.2 eV too near the valence band on average and up to 0.75; those tests had no relaxation in the hybrid."}, "notes": ["Only the nearest neighbours are listed, so longer bonds may be left out.", "The remaining notes are on the crystal's structure and ground state.", "The gap of an oxide of Zn, Cd, In or tetravalent Sn in r²SCAN is often half the real one."], "caution": "Some of these results are doubtful; see the notes after them.", "structure": {"cell": {"a": 4.131}, "sites": [["Ba", "1a", 0, 0, 0], ["Sn", "1b", 0.5, 0.5, 0.5], ["O", "3c", 0, 0.5, 0.5]], "relaxed_in": "r²SCAN", "starting_structure": "a measured one from the Crystallography Open Database"}, "values": {"host_band_gap_eV": 2.51, "stable_charges": [2, 1, 0, -1], "transition_levels": [{"charges": "+2/+1", "above_valence_band_eV": 0.21, "below_conduction_band_eV": 2.3}, {"charges": "+1/0", "above_valence_band_eV": 0.44, "below_conduction_band_eV": 2.07}, {"charges": "0/-1", "above_valence_band_eV": 1.96, "below_conduction_band_eV": 0.55}], "capture_of_a_carrier": {"charge_before": -1, "captures": "hole", "zero_phonon_line_eV": 1.96, "relaxation_energy_eV": 0.94, "mean_phonon_energy_meV": 66, "huang_rhys_factor": 14.2, "classical_barrier_to_nonradiative_capture_eV": 0.28, "emission_peak_if_radiative_eV": 1.02, "emission_width_at_300_K_eV": 0.63}}, "ground_state": {"method": "r²SCAN", "program": "our DFT code", "energy_above_hull_meV_per_atom": 0, "magnetic_order": "none"}, "notes_on_the_results": {"notes": ["Charges from +3 to −3 were calculated, in a supercell of 60 atoms whose images lie 10.1 Å apart. There, at one mean-value k-point, away from Γ, VASP relaxed 33 defect structures with PBEsol, and then, with r²SCAN, the best at each charge that the defect held. A relaxation stops, often at its first step in the second functional, once it is predicted to gain under 4 meV more in the first or 8 meV in the second, and that gain is counted. One that runs out of steps may have up to 50 meV left. The size correction (after Kumagai and Oba) uses a static permittivity of 18.3.", "VASP then relaxed the perfect cell and six of the defect's structures in HSE06, on the same lattice. The perfect cell's atoms hardly moved. The valence-band top is the perfect cell's highest level, moved by r²SCAN's step from its k-point to the true top, and the gap of 2.5 eV is HSE06's by our DFT code. These values leave out spin–orbit coupling, which hardly changes the ground state's gap.", "With r²SCAN, VASP also ran the states that are stable or nearly so in a larger supercell, of 130 atoms whose images lie 13.1 Å apart, but not every run there finished and came to rest. So they all keep the first cell's energies.", "As the Fermi level rises through the gap, the defect's charge goes from +2 to +1, then 0, then −1. (+2/+1) lies 0.21 eV above the valence-band top and 2.30 eV below the conduction-band bottom. (+1/0) lies 0.44 eV above the valence-band top and 2.07 eV below the conduction-band bottom. (0/−1) lies 1.96 eV above the valence-band top and 0.55 eV below the conduction-band bottom.", "Counting from the valence-band top, the study from r²SCAN's energies, in the same gap, has (+1/0) at 0.77 eV. Not all of that study's levels are settled.", "At a charge of +2, with three unpaired electrons and 63% of the atoms' spin on one Mn, it has 6 O at 1.85 to 2.02 Å, where Sn had 6 O at 2.07 Å. At a charge of +1, with four unpaired electrons and 74% of the atoms' spin on one Mn, it has 6 O at 1.88 to 1.98 Å, where Sn had 6 O at 2.07 Å. At a charge of 0, with three unpaired electrons and 95% of the atoms' spin on one Mn, it has 6 O at 1.97 Å, where Sn had 6 O at 2.07 Å. At a charge of −1, with four unpaired electrons and 95% of the atoms' spin on one Mn, it has 6 O at 1.98 to 2.14 Å, where Sn had 6 O at 2.07 Å.", "The defect's own relaxation in HSE06 gained 0.18 eV at +3, 0.51 eV at +2, 0.19 eV at +1, 0.00 eV at 0, 0.00 eV at −1 and 0.02 eV at −2.", "At a charge of −1 the defect can capture a hole from the valence-band top, which frees 1.96 eV. The atoms then move, by 1.7 amu^½ Å in mass-weighted distance, and give 0.94 eV to phonons, so the emission peaks at 1.02 eV. Of that relaxation, 0.34 eV is the correction for the cell's size, mostly for the ions' polarisation beyond it. The motion and its forces are only those within the cell. By the forces that set off that motion, the phonons' mean energy is 66 meV, and so the Huang–Rhys factor is 14. That makes the band 0.58 eV wide at half its height in the cold, and 0.63 eV at 300 K. The two states' parabolas cross 0.28 eV up, which is the classical barrier to capture without light. Any error in HSE06's gap passes into these energies. Stiff modes rule the phonons' mean energy, so the Huang–Rhys factor is a lower bound. This isn't the light of a transition within Mn's own d or f shells, which wasn't calculated. In our one test, HSE06 put the emission of C in GaN 0.6 eV too low.", "Where Mn has a partly filled d or f shell, its levels are less sure, since its starting structures and spins are r²SCAN's, and a hybrid too can misplace such a shell. That near the valence-band top, and at so high a charge, (+2/+1) may not lie in the gap at all, given the error of the correction for the cell's size. Not every starting structure settled in the search for a distortion that traps an electron at a charge of +3, so a lower state at a charge of +2 may have been missed.", "The charge +1 is stable by only 0.12 eV, which is within this method's error, so it may not be stable at all. In the study in r²SCAN, the last hole at a charge of +2 is bound hardly more deeply, if at all, than one that traps itself in the perfect crystal, which gains 0.23 eV with its self-interaction avoided. So it may belong or pass to the host, and that charge may not be stable. HSE06 often makes so wide a gap too narrow, by a few tenths of an eV or, in the widest, by over 2 eV, so levels may lie further from one edge or both than is given, and one just inside the true gap may be missed."]}, "run_times": {"this_property": ["Our DFT code, r²SCAN single point (5 atoms, 128 k-points): 4 s on 4 vCPUs (AMD EPYC).", "Our DFT code, HSE06 single point (5 atoms, 128 k-points): 8 s on 16 vCPUs (AMD EPYC).", "Our DFT code, r²SCAN single point with band energies (5 atoms, 256 k-points, bands at 4 k-points): 4 s on 4 vCPUs (AMD EPYC).", "Our DFT code, r²SCAN DFPT Γ-point phonons, permittivity and Born charges with their ground state (5 atoms, 256 k-points, further k-points of its own for the field's response): 19 s on 4 vCPUs (AMD EPYC).", "pydefect, finite-size charge corrections, 44 runs: 2 to 4 s each on 4 vCPUs, summing to 1.9 min.", "Its runs, timed or not, include those on the perfect crystal, and the semilocal search for the defect's structures."]}}